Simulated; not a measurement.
{"formula": "Y(BH4)3", "space_group": "Fm-3c", "property": "point defect", "of": {"defect": "Mg on Y's site"}, "method": {"name": "r²SCAN supercell at one k-point, searched from several starting structures in PBEsol, corrected for its size, and set against HSE06's band edges", "program": "VASP 6.6.1, with our DFT code for the band edges and the permittivity, and pydefect 0.10.1 for the correction", "known_error": "Twenty-four acceptors' levels were 0.26 eV from measured ones on average, and mostly too deep; formation energies were 0.5 eV off for Schottky and Frenkel pairs, nearly all in halides, and a like calculation of neutral oxygen vacancies was 0.8 eV off."}, "notes": ["Charges from +1 to −1 were calculated, in a supercell of 128 atoms whose images lie 11.0 Å apart. There, at one mean-value k-point, away from Γ, VASP relaxed ten defect structures with PBEsol, and then, with r²SCAN, the best at each charge that the defect held. A relaxation stops, often at its first step in the second functional, once it is predicted to gain under 4 meV more in the first or 8 meV in the second, and that gain is counted. One that runs out of steps may have up to 50 meV left. The size correction (after Kumagai and Oba) uses a static permittivity of 5.0.", "This Mg has no valence electron left to give once the defect's charge is −1, so at +1 the further holes are on the host's atoms. Only the nearest neighbours are listed, so longer bonds may be left out. HSE06 often makes so wide a gap too narrow, by a few tenths of an eV or, in the widest, by over 2 eV, so levels may lie further from one edge or both than is given, and one just inside the true gap may be missed. The edges' error also passes into the formation energies of charged states, and of those with a shallow or localised carrier.", "The remaining notes are on the crystal's structure and ground state.", "The gap in r²SCAN is typically 20 to 30% too narrow, by our tests."], "caution": "Some of these results are doubtful; see the notes after them.", "structure": {"cell": {"a": 10.993}, "sites": [["Y", "8b", 0, 0, 0], ["B", "24c", 0.25, 0, 0], ["H", "96i", 0, 0.0927, 0.1886]], "relaxed_in": "r²SCAN", "starting_structure": "a calculated one from the Open Quantum Materials Database"}, "values": {"host_band_gap_eV": 5.89, "stable_charges": [1, -1], "transition_levels": [{"charges": "+1/-1", "above_valence_band_eV": 3.28, "below_conduction_band_eV": 2.62}], "formation_energy_with_fermi_level_at_valence_band_top_eV": {"+1": -0.09, "-1": 6.47}, "formation_energy_with_fermi_level_in_mid_gap_eV": 2.86, "growth_for_these_energies": {"chemical_potentials_from_elements_at_0_K_eV": {"Mg": -1.12, "Y": -2.27}, "in_equilibrium_with": ["solid YH₃ from the Materials Project", "solid YB₄ from the Materials Project", "solid MgB₁₂H₁₂ (structure by analogy)"]}}, "ground_state": {"method": "r²SCAN", "program": "our DFT code", "energy_above_hull_meV_per_atom": 0, "magnetic_order": "none"}, "notes_on_the_results": {"notes": ["Aligned by the mean electrostatic potential, HSE06's valence-band top lies 0.54 eV below r²SCAN's, and its conduction-band bottom 0.28 eV above r²SCAN's, whose gap is 5.07 eV with the supercell's settings. Unless it is said below, a deep level stays put while those edges move, so its depth changes by that edge's shift.", "The level (+1/−1) takes more than one electron at once (negative U), and there the charge 0 lies 1.21 eV higher.", "At a charge of −1, it has 12 H at 2.30 to 2.35 Å and 6 B at 2.74 Å, where Y had 12 H at 2.31 Å and 6 B at 2.75 Å. At a charge of +1, it has 9 H at 1.98 to 2.35 Å and 3 B at 2.36 to 2.41 Å, where Y had 12 H at 2.31 Å and 6 B at 2.75 Å (of which 3 B are now 2.95 to 3.25 Å away and 3 H are now 3.25 to 3.52 Å away), and lies 0.7 Å off the site, and one H atom has moved 4.2 Å off its site, and two H have formed a bond of 0.86 Å.", "By these energies the crystal can't form from H₂ at 1000 K and 1 bar (−0.71 eV for H), so the growth that needs the least of that gas is taken, whether or not it is the best.", "With the Fermi level at the valence-band top, the formation energy is 4.40 eV at a charge of 0. By these runs that charge is never stable.", "With the Fermi level less than 0.09 eV above the valence-band top its energy is below zero, so it would form until it had pushed the Fermi level back."]}, "run_times": {"this_property": ["Our DFT code, r²SCAN single point (32 atoms, 3×3×3 k-mesh): 4 s on 4 vCPUs (AMD EPYC).", "Our DFT code, HSE06 single point (32 atoms, 16 k-points): 14 s on 16 vCPUs (Intel Xeon).", "Our DFT code, r²SCAN single point with band energies (32 atoms, 4×4×4 k-mesh, bands at 4 k-points): 4 s on 4 vCPUs (AMD EPYC).", "Our DFT code, r²SCAN DFPT Γ-point phonons, permittivity and Born charges with their ground state (32 atoms, 3×3×3 k-mesh, further k-points of its own for the field's response): 15 s on 16 vCPUs (AMD EPYC).", "pydefect, finite-size charge corrections, 10 runs: 2 to 4 s each on 4 vCPUs (AMD EPYC), summing to 23 s.", "Its runs, timed or not, include those on the perfect crystal, and any on an element, but not those behind its hull of competing phases."]}}